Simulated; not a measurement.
{"formula": "WCrCo2", "space_group": "P4/mmm", "property": "a calculation that gave no result", "of": {"calculation": "the spins' linear response", "settings": {"transition": "Néel", "functional": "r2SCAN"}}, "method": {"name": "the spins' linear response, for the crystal as relaxed in r²SCAN", "program": "dft"}, "notes": ["The remaining notes are on the crystal's structure and ground state.", "r²SCAN puts the magnetic metals Cr, Fe and Co too low in energy beside many of their compounds, so one that has been made can seem unstable, most of all where that element is among its competing phases.", "r²SCAN can give a metal moments that are too large, or that the real one lacks, and can choose the wrong order."], "structure": {"cell": {"a": 3.625, "c": 3.602}, "sites": [["W", "1a", 0, 0, 0], ["Cr", "1c", 0.5, 0.5, 0], ["Co", "2e", 0, 0.5, 0.5]], "relaxed_in": "r²SCAN", "starting_structure": "a calculated one from the Alexandria database"}, "ground_state": {"method": "r²SCAN", "program": "dft", "energy_above_hull_meV_per_atom": 225, "magnetic_order": "antiferromagnetic"}, "notes_on_the_results": {"notes": ["The calculation in r²SCAN gave no ordering temperature. The response couldn't be completed, as happens where a moment dies on the finer mesh or the state is unstable, so there are no values."]}, "run_times": {"this_calculation": ["r²SCAN single point (8 atoms, 144 k-points, spin-polarised, light settings): 12 s on 4 vCPUs (Intel Xeon).", "r²SCAN single point with exchange couplings, stopped by an error (8 atoms, 10×10×10 k-mesh, spin-polarised): 25 min on 16 vCPUs (Intel Xeon).", "Together these used 6.6 vCPU-hours."]}}